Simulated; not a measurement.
{"formula": "BaTeS3", "space_group": "Pnma", "property": "dielectric response", "method": {"name": "r²SCAN perturbation theory for the field, and r²SCAN+rVV10 finite displacements for the vibrations, at 0 K", "program": "dft", "known_error": "In our tests against measurements, in r²SCAN, electronic permittivities of main-group and closed-shell compounds were typically 4% too high (65 crystals), and static ones under 20 were 4% off (85, mostly measured at room temperature)."}, "notes": ["The indices and the reflectance, at normal incidence, hold well below the gap and above the vibrations, and the polarisability is by Clausius and Mossotti's relation. A single permittivity is a mean over directions, and the single index and the reflectance follow from the mean electronic permittivity. The principal indices are listed lowest first, and the birefringence is their spread.", "Tensors have x along a and y in the plane of a and b, and a Born tensor is that of the atom at its site's listed position, with a row for each direction of the field. An element's sites are numbered in the structure's order.", "The listed frequencies are harmonic, at Γ and transverse, with each degenerate set given once. Stability away from Γ wasn't calculated.", "The values leave out spin–orbit coupling.", "The remaining notes are on the crystal's structure and ground state.", "The gap in r²SCAN+rVV10 is typically 20 to 30% too narrow, by our tests."], "structure": {"cell": {"a": 7.435, "b": 6.912, "c": 10.981}, "sites": [["Ba", "4c", 0.245, 0.25, 0.0869], ["Te", "4c", 0.4767, 0.25, 0.7552], ["S", "4c", 0.1309, 0.25, 0.5556], ["S", "8d", 0.1232, 0.514, 0.8416]], "relaxed_in": "r²SCAN+rVV10", "starting_structure": "a calculated one from the Materials Project"}, "values": {"static_permittivity": 13.2, "electronic_permittivity": 5.93, "ionic_permittivity": 7.27, "refractive_index": 2.44, "principal_refractive_indices": [2.409, 2.413, 2.483], "birefringence": 0.075, "reflectance_below_the_gap": 0.175, "electronic_polarisability_Å3_per_formula_unit": 20.9, "static_permittivity_tensor": [[10.9, 0, 0], [0, 17.1, 0], [0, 0, 11.6]], "electronic_permittivity_tensor": [[5.8, 0, 0], [0, 6.17, 0], [0, 0, 5.82]], "born_charges_e": [{"site": "Ba", "mean": 2.84, "tensor": [[2.7, 0, -0.17], [0, 2.93, 0], [-0.37, 0, 2.91]]}, {"site": "Te", "mean": 2.73, "tensor": [[3.27, 0, 0.13], [0, 2.44, 0], [0.09, 0, 2.49]]}, {"site": "S1", "mean": -1.84, "tensor": [[-2.02, 0, -0.05], [0, -1.0, 0], [0.13, 0, -2.5]]}, {"site": "S2", "mean": -1.87, "tensor": [[-1.97, 0.02, 0.09], [-0.21, -2.19, -0.56], [0.03, -0.53, -1.45]]}], "infrared_active_frequencies_cm-1": [46, 64, 76, 83, 90, 91, 93, 119, 125, 139, 151, 166, 174, 190, 191, 222, 334, 336, 341, 361, 371], "permittivity_that_each_adds": [2.37, 0.27, 0.19, 0.7, 0.49, 0.1, 0.0, 0.01, 0.0, 0.43, 0.67, 0.02, 0.0, 0.0, 1.35, 0.0, 0.32, 0.28, 0.0, 0.06, 0.0], "other_optical_frequencies_cm-1": [45, 48, 49, 54, 61, 64, 66, 66, 73, 75, 75, 78, 79, 85, 92, 111, 115, 119, 121, 136, 139, 162, 170, 173, 180, 181, 188, 191, 220, 319, 323, 328, 335, 360, 366, 367], "highest_polar_longitudinal_frequency_cm-1": 371}, "ground_state": {"method": "r²SCAN+rVV10", "program": "dft", "energy_above_hull_meV_per_atom": 0, "magnetic_order": "none"}, "notes_on_the_results": {"notes": ["Of the 7.27 that the ions add to the mean permittivity, 2.37 comes from the vibration at 46 cm⁻¹ (kinetic energy 61% S and 30% Ba), 1.35 from that at 191 cm⁻¹ (76% S and 19% Te) and 0.70 from that at 83 cm⁻¹ (56% Ba, 32% Te and 13% S). The polar vibrations' mean frequency, weighted by what each adds and taken over inverse squares, is 69 cm⁻¹.", "The lowest optical vibration's kinetic energy is 47% Ba, 38% Te and 14% S, and the highest one's 87% S and 13% Te.", "The structure's symmetry forbids piezoelectricity."]}, "run_times": {"this_property": ["r²SCAN+rVV10 finite-difference Γ-point phonons with their ground state (20 atoms, 36 k-points): 2.5 min on 16 vCPUs (AMD EPYC).", "r²SCAN DFPT permittivity and Born charges with their ground state (20 atoms, 36 k-points, 75-point k-mesh for the density and further k-points of its own for the field's response): 75 s on 16 vCPUs (AMD EPYC).", "Together these used 60 vCPU-minutes."]}}